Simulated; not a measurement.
{"material": "amorphous SiO₂/largely crystalline HfO₂ with an oxide layer of 75% Tc and 25% Nb", "family": "dipole layers between amorphous silica and largely crystalline hafnia", "design": {"dopant": "Nb", "codopant": "Tc", "share": 75}, "added_cations_1e14_per_cm2": {"Nb": 1.81, "Tc": 5.44}, "method": "Learned potentials made this structure. NEP89 quenched the two films, and PET-MAD relaxed them, and then, with every mass set to 25 u, melted the middle of the stack at 5000 K, held it at 3200 K for 4.5 ps, cooled it to 1400 K in 9 ps and then to 100 K, and relaxed it. r²SCAN at 500 eV (PAW, Γ point, dipole correction) then relaxed it for up to 12 steps, towards 0.12 eV/Å. Atoms tagged 0 stayed where the potentials put them, and those tagged 2 moved as one body. The undoped stacks' and crystalline oxides' values were calculated beforehand in the DFT code, with the same PAW files. A threshold shift is the vacuum step of a blank, which is the same stack with a layer of HfO₂, less this stack's. In trials with Tc alone, no chain of bonds joined the silica to the hafnia in 8 of 11 cells. The shift of such a cell is that of two separate faces with the oxide between them, and not of a bonded gate stack.", "check_against_measurements": "This method missed its check: for six elements, differences between mean shifts were 0.32 V off, where 0.25 was allowed and predicting no change gives 0.44. That supports a large change's direction, and not its size. The other quantities are unchecked. No measured shift was compared for Nb. No measured shift was compared for Tc.", "limits": "There is no silicon channel, gate metal or fixed charge, and the layer was put at the interface by hand. The potentials have no explicit long-range electrostatics. PET-MAD's energies favour large dipoles more than r²SCAN's do, so it probably exaggerates differences between layers. The slab's free faces can set its gap. The melt's height is fixed by an assumed volume for each oxide, which the added thickness mostly repeats.", "note": "This is one small glass. Its step scatters from glass to glass by 0.6 to 1.2 V, depending on the layer, so only the mean of many is a prediction. A state's shares are as the DFT code divides it among the atoms, and another division would give other shares.", "zero_of_the_shifts": "The blank only adds HfO₂ to HfO₂, which should shift nothing, yet its vacuum step lies 0.26 ± 0.05 V from that of the stack with no layer, for an unknown cause. So the zero of these shifts is unsure by about that much, and those from the blank were mostly more negative than the measured ones.", "r2SCAN": {"vacuum_step_hafnia_less_silica_eV": -0.837, "slab_gap_eV": 2.263, "highest_filled_state_shares": {"Si": 0.0, "O": 0.95, "Hf": 0.05, "Nb": 0.0, "Tc": 0.0}, "lowest_empty_state_shares": {"Si": 0.0, "O": 0.48, "Hf": 0.01, "Nb": 0.02, "Tc": 0.49}, "threshold_shift_V": -0.642, "largest_force_left_eV_per_angstrom": 0.188, "dopants": {"Nb": {"effective_coordination_number": 3.98, "oxygen_bond_angstrom": 1.882, "share_of_its_oxygens_on_Si": 0.12, "share_of_its_oxygens_on_Hf": 0.38}, "Tc": {"effective_coordination_number": 3.76, "oxygen_bond_angstrom": 1.711, "share_of_its_oxygens_on_Si": 0.12, "share_of_its_oxygens_on_Hf": 0.25}}, "Si_O_Si_bridges": 46, "oxygens_on_one_Si": 4, "O_O_bonds": 0}, "structure_from_the_learned_potentials": {"cell_angstrom": [10.5, 10.5, 32.0], "elements": "Si O Si O O O O O O Si O O Si O O O Si O O O Si O O O Si O O O O O Si O Si Si Si Si Si Si O O O O O Si Si O O O Si O O Si O Si Si O O Si O Si O O O O Si O O O O O Si O O Hf O O O O O O O O Hf Hf O Hf O O Hf O O O O O O O O O Hf Hf Hf Hf Hf Hf Hf O Hf O O O O O Hf Hf Hf Hf O O O Hf O O O Hf O O O Hf O O O O O Hf Hf O O O O Hf O Hf O O O Nb O O Tc O O O O O O Tc Nb O O Tc O O O Tc Tc O O O O O O Tc O O O O O O", "tags": "0010100110000100011111110000010100001110001101101101011001100100011011102112212211121121212121122212121112211112112122112222112222121221121212211111111111111111111111111111111111", "positions_angstrom": [[4.132, 8.754, 6.095], [2.688, 8.373, 5.394], [10.26, 8.193, 13.163], [7.721, 10.191, 6.457], [8.803, 7.848, 12.571], [3.812, 10.216, 6.703], [1.936, 1.716, 6.214], [3.975, 2.874, 10.345], [6.683, 8.949, 18.907], [5.612, 3.394, 6.807], [0.353, 2.418, 8.304], [10.269, 0.332, 6.81], [8.254, 7.881, 8.631], [9.496, 3.031, 10.441], [8.756, 3.938, 8.066], [3.432, 5.638, 8.514], [9.342, 2.672, 8.897], [1.488, 2.142, 10.6], [4.079, 8.792, 12.249], [6.286, 1.572, 10.25], [4.701, 8.265, 10.839], [6.081, 4.2, 10.842], [8.105, 0.216, 11.615], [1.6, 6.216, 10.259], [0.407, 1.832, 6.765], [3.043, 1.366, 8.483], [9.001, 9.326, 8.614], [4.945, 4.82, 6.384], [0.233, 7.231, 5.715], [0.808, 7.052, 12.611], [9.237, 6.753, 6.154], [3.493, 8.052, 9.776], [8.638, 3.799, 6.439], [2.546, 6.866, 9.138], [3.883, 5.871, 6.959], [1.753, 7.31, 6.241], [0.65, 5.842, 11.501], [6.512, 0.267, 11.2], [3.317, 0.515, 11.237], [9.83, 2.774, 5.938], [2.514, 5.866, 6.063], [5.71, 3.415, 8.412], [10.265, 8.142, 14.777], [0.302, 2.853, 11.408], [7.04, 8.724, 6.237], [8.627, 0.699, 14.161], [0.844, 4.291, 11.981], [8.46, 1.379, 8.419], [5.532, 2.987, 9.951], [10.415, 9.757, 12.731], [4.424, 7.41, 6.983], [8.37, 6.748, 11.479], [5.634, 8.903, 5.433], [5.828, 5.465, 11.787], [9.324, 0.475, 12.688], [9.16, 6.843, 7.776], [8.917, 5.226, 5.726], [2.941, 1.661, 10.116], [7.857, 7.415, 10.106], [3.354, 1.25, 6.915], [6.888, 8.104, 7.759], [9.624, 5.87, 11.006], [7.098, 3.296, 6.142], [4.581, 2.198, 6.403], [8.854, 0.055, 7.569], [10.213, 1.825, 12.512], [5.611, 0.457, 12.543], [1.863, 7.658, 7.86], [7.301, 5.874, 12.286], [5.261, 6.761, 11.018], [4.07, 10.39, 12.571], [8.114, 7.74, 5.491], [9.101, 1.57, 26.552], [6.724, 1.574, 21.216], [8.012, 5.046, 22.935], [6.292, 1.567, 26.602], [9.102, 5.072, 26.55], [7.979, 8.585, 22.936], [1.362, 3.318, 24.791], [3.858, 8.568, 26.553], [2.755, 8.51, 22.703], [1.324, 3.15, 16.832], [1.393, 8.65, 21.187], [10.396, 10.316, 26.179], [5.568, 3.302, 20.941], [4.202, 3.328, 22.47], [3.852, 1.574, 26.548], [3.19, 6.28, 20.609], [7.73, 1.569, 25.079], [2.763, 1.507, 22.968], [3.894, 6.817, 24.594], [1.961, 8.739, 19.179], [9.108, 8.57, 26.553], [8.033, 3.342, 20.948], [0.274, 3.249, 20.901], [3.85, 5.072, 26.554], [6.291, 5.068, 26.604], [3.887, 3.325, 24.593], [6.819, 5.017, 21.22], [5.146, 6.818, 26.179], [6.784, 8.62, 21.266], [2.481, 5.07, 25.077], [9.361, 3.31, 22.468], [9.436, 6.808, 22.462], [4.174, 6.8, 22.467], [6.612, 3.319, 24.79], [10.399, 6.819, 26.175], [2.77, 3.299, 21.088], [10.47, 8.587, 22.694], [7.963, 1.586, 22.9], [0.018, 5.032, 22.664], [9.138, 3.317, 24.596], [1.478, 4.975, 21.217], [1.473, 1.62, 21.386], [7.729, 5.069, 25.079], [4.193, 10.331, 22.448], [9.141, 10.317, 24.595], [1.043, 5.069, 26.6], [9.598, 2.956, 18.284], [9.378, 10.34, 22.48], [1.042, 1.568, 26.606], [6.299, 8.57, 26.605], [6.616, 10.318, 24.787], [5.142, 3.319, 26.177], [5.296, 8.547, 22.734], [5.282, 1.566, 22.721], [6.617, 6.82, 24.792], [5.149, 10.317, 26.177], [1.366, 10.319, 24.791], [3.892, 10.315, 24.596], [0.539, 6.833, 20.996], [9.142, 6.82, 24.593], [2.884, 0.048, 20.814], [2.485, 8.57, 25.079], [2.478, 1.569, 25.08], [5.492, 6.937, 20.84], [2.738, 5.172, 22.91], [1.368, 6.82, 24.785], [10.488, 5.733, 16.396], [10.392, 3.317, 26.179], [0.001, 1.59, 22.799], [7.734, 8.569, 25.08], [1.049, 8.567, 26.602], [5.581, 10.312, 20.981], [4.499, 7.325, 18.106], [2.572, 10.388, 18.706], [8.382, 10.335, 17.384], [4.155, 2.043, 16.1], [4.546, 6.051, 19.183], [0.354, 10.376, 20.975], [9.356, 3.361, 15.128], [1.126, 4.756, 19.025], [4.582, 7.369, 14.878], [3.568, 0.105, 14.096], [7.083, 3.09, 13.64], [6.795, 10.339, 17.893], [3.948, 0.368, 16.013], [2.192, 0.087, 16.834], [1.576, 1.664, 19.127], [0.75, 3.175, 18.392], [3.655, 4.805, 18.497], [10.077, 8.126, 17.646], [8.057, 10.319, 20.982], [8.056, 2.357, 14.802], [0.348, 7.372, 16.359], [2.978, 5.179, 15.219], [5.324, 5.111, 22.656], [4.306, 10.432, 18.21], [5.869, 10.2, 16.338], [4.858, 5.124, 13.041], [5.881, 9.399, 10.488], [4.514, 5.688, 14.781], [5.642, 5.049, 15.848], [8.037, 6.812, 21.012], [6.649, 1.218, 18.924], [7.178, 2.126, 16.22], [6.146, 5.325, 19.142], [2.007, 7.581, 16.512]]}, "structure_after_r2SCAN": {"cell_angstrom": [10.5, 10.5, 32.0], "elements": "Si O Si O O O O O O Si O O Si O O O Si O O O Si O O O Si O O O O O Si O Si Si Si Si Si Si O O O O O Si Si O O O Si O O Si O Si Si O O Si O Si O O O O Si O O O O O Si O O Hf O O O O O O O O Hf Hf O Hf O O Hf O O O O O O O O O Hf Hf Hf Hf Hf Hf Hf O Hf O O O O O Hf Hf Hf Hf O O O Hf O O O Hf O O O Hf O O O O O Hf Hf O O O O Hf O Hf O O O Nb O O Tc O O O O O O Tc Nb O O Tc O O O Tc Tc O O O O O O Tc O O O O O O", "tags": "0010100110000100011111110000010100001110001101101101011001100100011011102112212211121121212121122212121112211112112122112222112222121221121212211111111111111111111111111111111111", "positions_angstrom": [[4.132, 8.754, 6.095], [2.688, 8.373, 5.394], [10.266, 8.184, 13.15], [7.721, 10.191, 6.457], [8.802, 7.811, 12.598], [3.812, 10.216, 6.703], [1.936, 1.716, 6.214], [3.986, 2.852, 10.362], [6.328, 8.98, 18.596], [5.612, 3.394, 6.807], [0.353, 2.418, 8.304], [10.269, 0.332, 6.81], [8.254, 7.881, 8.631], [9.506, 3.029, 10.436], [8.756, 3.938, 8.066], [3.432, 5.638, 8.514], [9.342, 2.672, 8.897], [1.498, 2.12, 10.61], [4.144, 8.736, 12.186], [6.294, 1.555, 10.202], [4.735, 8.246, 10.755], [6.114, 4.186, 10.808], [8.118, 0.179, 11.522], [1.578, 6.223, 10.245], [0.407, 1.832, 6.765], [3.043, 1.366, 8.483], [9.001, 9.326, 8.614], [4.945, 4.82, 6.384], [0.233, 7.231, 5.715], [0.808, 7.042, 12.601], [9.237, 6.753, 6.154], [3.485, 8.063, 9.741], [8.638, 3.799, 6.439], [2.546, 6.866, 9.138], [3.883, 5.871, 6.959], [1.753, 7.31, 6.241], [0.644, 5.827, 11.497], [6.519, 0.241, 11.134], [3.336, 0.434, 11.116], [9.83, 2.774, 5.938], [2.514, 5.866, 6.063], [5.71, 3.415, 8.412], [10.295, 8.194, 14.767], [0.308, 2.837, 11.406], [7.04, 8.724, 6.237], [8.526, 0.66, 14.058], [0.861, 4.275, 11.963], [8.46, 1.379, 8.419], [5.537, 2.97, 9.943], [10.406, 9.734, 12.675], [4.424, 7.41, 6.983], [8.358, 6.73, 11.494], [5.634, 8.903, 5.433], [5.809, 5.468, 11.706], [9.311, 0.442, 12.621], [9.16, 6.843, 7.776], [8.917, 5.226, 5.726], [2.945, 1.649, 10.101], [7.892, 7.415, 10.112], [3.354, 1.25, 6.915], [6.888, 8.104, 7.759], [9.606, 5.833, 11.042], [7.098, 3.296, 6.142], [4.581, 2.198, 6.403], [8.854, 0.055, 7.569], [10.195, 1.797, 12.484], [5.609, 0.407, 12.472], [1.863, 7.658, 7.86], [7.245, 5.896, 12.288], [5.294, 6.737, 10.861], [4.067, 10.34, 12.465], [8.114, 7.74, 5.491], [8.62, 1.629, 26.176], [6.238, 1.633, 20.864], [7.535, 5.106, 22.555], [5.811, 1.626, 26.226], [8.621, 5.131, 26.174], [7.512, 8.639, 22.56], [0.881, 3.378, 24.415], [3.376, 8.627, 26.177], [2.279, 8.558, 22.321], [0.898, 3.158, 16.524], [0.903, 8.715, 20.825], [9.915, 10.376, 25.803], [5.073, 3.349, 20.578], [3.714, 3.38, 22.1], [3.371, 1.634, 26.172], [2.723, 6.316, 20.215], [7.248, 1.628, 24.703], [2.289, 1.573, 22.592], [3.412, 6.877, 24.217], [1.49, 8.798, 18.814], [8.627, 8.63, 26.177], [7.544, 3.403, 20.577], [-0.211, 3.304, 20.495], [3.368, 5.131, 26.178], [5.81, 5.127, 26.228], [3.406, 3.385, 24.217], [6.327, 5.076, 20.846], [4.665, 6.878, 25.803], [6.306, 8.671, 20.906], [2.0, 5.129, 24.701], [8.872, 3.372, 22.089], [8.959, 6.864, 22.088], [3.703, 6.858, 22.097], [6.131, 3.378, 24.414], [9.918, 6.878, 25.799], [2.284, 3.354, 20.712], [9.997, 8.648, 22.326], [7.489, 1.65, 22.528], [-0.458, 5.08, 22.287], [8.657, 3.377, 24.22], [0.997, 5.035, 20.848], [0.987, 1.678, 21.024], [7.248, 5.128, 24.703], [3.722, 10.383, 22.086], [8.66, 10.376, 24.219], [0.561, 5.129, 26.224], [9.123, 3.023, 17.884], [8.9, 10.402, 22.111], [0.561, 1.627, 26.23], [5.817, 8.63, 26.229], [6.134, 10.377, 24.411], [4.66, 3.378, 25.801], [4.822, 8.606, 22.384], [4.804, 1.619, 22.362], [6.136, 6.879, 24.416], [4.668, 10.376, 25.801], [0.884, 10.378, 24.415], [3.411, 10.375, 24.22], [0.064, 6.89, 20.63], [8.661, 6.88, 24.217], [2.397, 0.095, 20.466], [2.003, 8.629, 24.703], [1.997, 1.629, 24.704], [5.022, 7.011, 20.482], [2.26, 5.232, 22.527], [0.887, 6.88, 24.409], [9.689, 5.681, 16.096], [9.911, 3.377, 25.803], [-0.475, 1.662, 22.43], [7.253, 8.628, 24.704], [0.568, 8.627, 26.226], [5.097, 10.366, 20.615], [4.08, 7.463, 17.821], [2.117, 10.445, 18.376], [8.124, 10.363, 17.138], [3.802, 2.144, 15.886], [4.05, 6.112, 18.799], [-0.134, 10.437, 20.608], [9.15, 3.374, 14.84], [0.645, 4.823, 18.656], [3.99, 7.247, 14.771], [3.43, 0.112, 13.907], [6.923, 2.967, 13.339], [6.525, 10.38, 17.614], [3.621, 0.466, 15.824], [1.811, 0.164, 16.496], [1.079, 1.698, 18.785], [0.269, 3.226, 18.06], [3.157, 4.954, 17.982], [9.603, 7.981, 17.561], [7.579, 10.38, 20.627], [7.873, 2.329, 14.573], [-0.101, 7.185, 16.316], [2.551, 4.916, 14.705], [4.845, 5.168, 22.286], [3.874, 10.5, 17.922], [5.581, 10.279, 16.097], [4.737, 5.155, 12.883], [5.903, 9.383, 10.394], [4.089, 5.579, 14.569], [5.114, 4.957, 15.742], [7.567, 6.864, 20.64], [6.29, 1.274, 18.6], [6.96, 2.19, 15.975], [5.642, 5.364, 18.788], [1.519, 6.984, 16.696]]}, "run_times": ["melt and quench of 2 cells with the learned potential PET-MAD, 64 runs (178 atoms): 2,289 to 5,426 s each on 4 vCPUs (AMD EPYC, Intel Xeon).", "r²SCAN relaxation, 127 runs (178 atoms): 216 to 880 s each on 16 vCPUs (AMD EPYC, Intel Xeon).", "HSE06 single point, 4 runs (178 atoms): 954 to 1,669 s each on 16 vCPUs (AMD EPYC, Intel Xeon)."]}